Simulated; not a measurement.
{"stack_from_the_bottom_up": "Mo(110) | Os2Al3(110)", "subject": "The electrical resistance and the adhesion of a clean, sharp join of two conductors, as at the floor of a via in a chip's wiring.", "series": ["Sharp joins with Mo(110) (what changes is the other conductor, and with it the match of the lattices)", "Sharp joins with Os2Al3(110) (what changes is the other conductor, and with it the match of the lattices)"], "method": {"structure": "Plane-wave PAW r²SCAN in our DFT code, at 0 K, with a smooth cutoff centred on 540 eV and no spin–orbit coupling. The slab has 140 atoms and 92 Å², with vacuum beyond it and a dipole correction. Its crystals share one plane lattice, at which each bulk was relaxed along the normal. Each lead's outer planes keep that bulk's spacing, and the upper ones move as one block. The rest was relaxed with 10 k-points in the plane and 0.2 eV of Gaussian smearing, without spin.", "search": "The learned potentials PET-MAD-XS and PET-MAD proposed forms, in 360 relaxations and short anneals. Those varied each crystal's translation and twin, and the number of each lead's atoms at its face (by whole formula units), which come from or go to its bulk. 2 of 2 independent searches ended within 0.01 J/m² of PET-MAD's lowest. r²SCAN relaxed 4 forms, and the lowest that kept both leads' crystals whole is given. The faces, their terminations and orientation, and the repeat were chosen, and not searched. The interfaces were kept sharp, so mixing and reaction weren't tried.", "resistance": "Landauer transmission at zero bias between two semi-infinite perfect crystals, from plane-wave PAW DFT in our DFT code, in r²SCAN, PBEsol, LAK (the meta-GGA of Lebeda, Aschebrock and Kümmel) and PBEsol+SOC (with spin–orbit coupling), all on one structure. The junction's potential comes from a slab of 280 atoms, with about 15 Å or more of each crystal, k-points that span 38 Å or more, a Gaussian smearing of 0.1 eV and no search for lower electronic states. Each crystal's potential comes from a bulk run of its own. The plane waves fade out smoothly around 540 eV in r²SCAN, 330 eV in PBEsol, 570 eV in LAK and 330 eV in PBEsol+SOC. The conductance per area, G, is averaged over the electrons' energies at 300 K, with the atoms at rest, and is summed over 68 inequivalent k-points in r²SCAN, on a fixed mesh of 22×6. With G₁ and G₂ the perfect crystals' ballistic conductances, the specific resistance is 1/G − (1/G₁ + 1/G₂)/2, a formula that takes the arriving electrons' directions to be randomised. 1 fΩ m² is 10⁻¹⁵ Ω m².", "adhesion": "The work of adhesion parts two materials. A bare lead is left with a perfect, pure face, for which any atoms come from or go to its bulk. Each half keeps the stack's plane lattice, and was shaken and relaxed by r²SCAN, with no search for reconstructions. The energies are single points with 20 k-points and 0.15 eV of smearing, extrapolated to none, each with a search for lower electronic states, which tries other magnetic orders in r²SCAN only. PBEsol and RPBE use r²SCAN's structures, scaled evenly to their own mean volume of the two leads."}, "checks_and_errors": {"resistance": "This method missed its lab check. On sharp joins of 27 pairs of elemental metals, the main method differed from the resistances measured in cold, mostly sputtered multilayers by a factor of 1.8 on average, with 16 too high, and several off by over threefold. A magnet counted by a quarter of the sum of its two spins' resistances. Without the 4 pairs that mix most in those samples the mean factor was 1.6. Where two pairs' measurements differ by over 75%, it ordered them rightly 83% of the time. Through a layer of h-BN it was many orders of magnitude under the one measurement, whose transferred sheet may not have been in clean contact. We found no usable measurement for a conducting liner, a residue or a compound's join. As a second code, SIESTA with TBtrans repeated 88 of our smaller junctions in PBEsol, on the same structures and by the same formula. Of those, 53 had a liner or residue, and 81 were drawn at random. It gave no result on 2 more. It hadn't finished 2 more. Our DFT code's whole resistance differed from SIESTA's by a median 1.9%, and by at most 17%.", "adhesion": "Works of adhesion missed our lab check, on 12 similar pairs, nearly all with Cu. Clean cells at 0 K differed from the measurements, most of which were made hot, by 99% of their size on average (10 too high).", "our_tests_of_these_stacks": "In 12 stacks, longer leads with refined k-points moved the resistance by under 4%, but by 9% through graphene. In eight, denser k-points moved the work by under 1%. Relaxing 4 Å more of each lead moved the work by up to 3%, and the resistance by up to 4% in six joins and by 5, 9 and 21% through three crystalline films. In 12 joins drawn at random, a search of twice the effort from another seed found a form over 0.01 J/m² lower once, by 0.02 J/m². Another orientation can change both values far more. ", "limits": "A real join is often rough, mixed or contaminated. A small repeat has no widely spaced misfit dislocations, and fixes the crystals' orientation and strain."}, "layers_in_r²SCAN": {"lower Mo": {"crystal": "bcc", "surface_cells": 13, "principal_strains_in_the_plane_percent": [1.9, -0.7], "strain_along_the_normal_percent": -0.3}, "upper Os2Al3": {"crystal": "Os2Al3 type", "surface_cells": 3, "principal_strains_in_the_plane_percent": [0.7, -1.8], "strain_along_the_normal_percent": 0.4, "least_angle_between_its_closest_rows_and_those_of_the_crystal_below_deg": 2}, "atoms_added_to_the_lower_and_the_upper_lead's_perfect_face": [0, 0]}, "resistance": {"by_method": {"r²SCAN": {"specific_resistance_fOhm_m2": 2.81, "conductance_per_fOhm_m2": 0.2403, "perfect_crystal's_ballistic_conductance_per_fOhm_m2": {"lower Mo": 1.14, "upper Os2Al3": 0.55}, "percent_of_channels_reflected": {"lower Mo": 78.9, "upper Os2Al3": 56.3}, "percent_that_must_reflect_for_want_of_a_channel_at_the_same_wavevector_of_this_cell": {"lower Mo": 54.0, "upper Os2Al3": 5.0}, "change_in_the_resistance_on_every_other_k_point_percent": 0.6}, "PBEsol": {"specific_resistance_fOhm_m2": 2.57, "conductance_per_fOhm_m2": 0.2582, "perfect_crystal's_ballistic_conductance_per_fOhm_m2": {"lower Mo": 1.18, "upper Os2Al3": 0.565}, "percent_of_channels_reflected": {"lower Mo": 78.2, "upper Os2Al3": 54.3}, "percent_that_must_reflect_for_want_of_a_channel_at_the_same_wavevector_of_this_cell": {"lower Mo": 53.0, "upper Os2Al3": 2.0}, "change_in_the_resistance_on_every_other_k_point_percent": 0.8}, "LAK": {"specific_resistance_fOhm_m2": 2.95, "conductance_per_fOhm_m2": 0.2305, "perfect_crystal's_ballistic_conductance_per_fOhm_m2": {"lower Mo": 1.09, "upper Os2Al3": 0.538}, "percent_of_channels_reflected": {"lower Mo": 78.9, "upper Os2Al3": 57.2}, "percent_that_must_reflect_for_want_of_a_channel_at_the_same_wavevector_of_this_cell": {"lower Mo": 53.0, "upper Os2Al3": 5.0}, "change_in_the_resistance_on_every_other_k_point_percent": 0.8}, "PBEsol+SOC": {"specific_resistance_fOhm_m2": 2.62, "conductance_per_fOhm_m2": 0.2515, "perfect_crystal's_ballistic_conductance_per_fOhm_m2": {"lower Mo": 1.17, "upper Os2Al3": 0.536}, "percent_of_channels_reflected": {"lower Mo": 78.5, "upper Os2Al3": 53.1}, "percent_that_must_reflect_for_want_of_a_channel_at_the_same_wavevector_of_this_cell": {"lower Mo": 55.0, "upper Os2Al3": 1.0}, "change_in_the_resistance_on_every_other_k_point_percent": 0.4}}, "range_across_methods_as_percent_of_their_mean": 14.1, "what_it_adds_to_a_via_of_10_by_10_nm_in_r²SCAN_ohm": 28.1, "specific_resistance_if_the_join_scattered_every_electron_at_random_from_r²SCAN's_leads_fOhm_m2": 1.35}, "adhesion": {"lower Mo | upper Os2Al3": {"work_of_adhesion_J_m2": {"r²SCAN": 4.44, "PBEsol": 4.6, "RPBE": 3.79}, "work_functions_of_the_parted_faces_in_r²SCAN_eV": {"lower half": 4.51, "upper half": 4.91}}}, "with_copper_for_comparison": {"Cu(111) | Mo(110)": {"specific_resistance_fOhm_m2": {"r²SCAN": 1.46, "PBEsol": 1.39, "LAK": 1.53}, "work_of_adhesion_J_m2": {"r²SCAN": 3.58, "PBEsol": 3.82, "RPBE": 2.85}}, "Cu(111) | Os2Al3(110)": {"specific_resistance_fOhm_m2": {"r²SCAN": 2.54, "PBEsol": 2.41, "LAK": 2.74, "PBEsol+SOC": 2.5}, "work_of_adhesion_J_m2": {"r²SCAN": 3.17, "PBEsol": 3.32, "RPBE": 2.47}}}, "bonds_and_charges_in_r²SCAN": {"lower Mo | upper Os2Al3": {"spacing_of_the_two_first_layers_A": 2.34, "their_ranges_of_heights_A": [0.07, 0.23], "pairs_of_the_two_materials": {"Mo-Al": {"shortest_A": 2.65, "within_3.19_A": {"per_nm2": 22.7, "mean_A": 2.81}}, "Mo-Os": {"shortest_A": 2.54, "within_3.47_A": {"per_nm2": 19.5, "mean_A": 2.86}}}, "atoms_at_the_interface": {"lower Mo": {"Mo": {"atoms": 13, "mean_bader_charge_e": 0.03}}, "upper Os2Al3": {"Al": {"atoms": 9, "mean_bader_charge_e": 1.98}, "Os": {"atoms": 6, "mean_bader_charge_e": -2.86}}}}, "the leads' deeper relaxed planes": {"lower Mo": {"Mo": {"atoms": 26, "mean_bader_charge_e": 0.01}}, "upper Os2Al3": {"Al": {"atoms": 18, "mean_bader_charge_e": 2.18}, "Os": {"atoms": 12, "mean_bader_charge_e": -3.36}}}, "net_bader_charge_e_per_nm2": {"lower Mo": 0.6, "upper Os2Al3": -0.6}}, "structure": {"about": "The relaxed slab. Its first 26 atoms and its next 30 are perfect crystal, which the lower and the upper lead continue.", "cell_A": [[4.4241, 0.0, 0.0], [-2.2121, 20.8691, 0.0], [0.0, 0.0, 34.0]], "atoms_A": [["Mo", 2.212, 14.448, 8.721], ["Mo", 0.0, 12.843, 8.721], ["Mo", 2.212, 11.237, 8.721], ["Mo", 0.0, 9.632, 8.721], ["Mo", 2.212, 8.027, 8.721], ["Mo", 0.0, 6.421, 8.721], ["Mo", 2.212, 4.816, 8.721], ["Mo", 0.0, 3.211, 8.721], ["Mo", 2.212, 1.605, 8.721], ["Mo", 0.0, 0.0, 8.721], ["Mo", 0.0, 19.264, 8.721], ["Mo", 2.212, 17.658, 8.721], ["Mo", 0.0, 16.053, 8.721], ["Mo", 2.212, 12.843, 6.5], ["Mo", 0.0, 11.237, 6.5], ["Mo", 2.212, 9.632, 6.5], ["Mo", 0.0, 8.027, 6.5], ["Mo", 2.212, 6.421, 6.5], ["Mo", 0.0, 4.816, 6.5], ["Mo", 2.212, 3.211, 6.5], ["Mo", 0.0, 1.605, 6.5], ["Mo", 2.212, 0.0, 6.5], ["Mo", 2.212, 19.264, 6.5], ["Mo", 0.0, 17.658, 6.5], ["Mo", 2.212, 16.053, 6.5], ["Mo", 0.0, 14.448, 6.5], ["Al", 3.562, 2.13, 24.324], ["Al", 1.35, 9.087, 24.324], ["Al", -0.862, 16.043, 24.324], ["Al", 1.35, 6.351, 24.324], ["Al", -0.862, 13.307, 24.324], ["Al", 1.35, 20.264, 24.324], ["Al", 3.562, 4.866, 24.324], ["Al", 1.35, 11.822, 24.324], ["Al", -0.862, 18.778, 24.324], ["Os", 1.35, 3.621, 24.324], ["Os", -0.862, 10.578, 24.324], ["Os", 1.35, 17.534, 24.324], ["Os", 3.562, 7.596, 24.324], ["Os", 1.35, 14.552, 24.324], ["Os", 1.35, 0.639, 24.324], ["Al", 1.35, 2.13, 26.53], ["Al", -0.862, 9.087, 26.53], ["Al", 1.35, 16.043, 26.53], ["Al", 3.562, 6.351, 26.53], ["Al", 1.35, 13.307, 26.53], ["Al", -0.862, 20.264, 26.53], ["Al", 1.35, 4.866, 26.53], ["Al", -0.862, 11.822, 26.53], ["Al", 1.35, 18.778, 26.53], ["Os", 3.562, 3.621, 26.53], ["Os", 1.35, 10.578, 26.53], ["Os", -0.862, 17.534, 26.53], ["Os", 1.35, 7.596, 26.53], ["Os", -0.862, 14.552, 26.53], ["Os", 3.562, 0.639, 26.53], ["Mo", 2.311, 19.304, 15.412], ["Mo", 0.097, 17.668, 15.414], ["Mo", 2.332, 16.052, 15.358], ["Mo", 0.1, 14.444, 15.418], ["Mo", 2.317, 12.803, 15.409], ["Mo", 0.057, 11.231, 15.345], ["Mo", 2.196, 9.582, 15.379], ["Mo", -0.115, 8.038, 15.358], ["Mo", 2.085, 6.406, 15.348], ["Mo", -0.129, 4.829, 15.346], ["Mo", 2.092, 3.201, 15.354], ["Mo", -0.025, 1.656, 15.379], ["Mo", 2.259, 0.011, 15.345], ["Mo", 2.279, 17.663, 13.167], ["Mo", 0.065, 16.054, 13.157], ["Mo", 2.28, 14.442, 13.169], ["Mo", 0.047, 12.841, 13.17], ["Mo", 2.22, 11.22, 13.142], ["Mo", -0.01, 9.633, 13.175], ["Mo", 2.156, 8.013, 13.157], ["Mo", -0.064, 6.437, 13.149], ["Mo", 2.148, 4.801, 13.148], ["Mo", -0.06, 3.225, 13.157], ["Mo", 2.197, 1.604, 13.174], ["Mo", 0.003, 0.017, 13.142], ["Mo", 0.043, 19.266, 13.172], ["Mo", 2.244, 16.053, 10.943], ["Mo", 0.028, 14.451, 10.948], ["Mo", 2.234, 12.847, 10.949], ["Mo", 0.006, 11.245, 10.938], ["Mo", 2.205, 9.636, 10.948], ["Mo", -0.027, 8.026, 10.947], ["Mo", 2.178, 6.424, 10.937], ["Mo", -0.033, 4.814, 10.937], ["Mo", 2.184, 3.211, 10.946], ["Mo", -0.009, 1.601, 10.947], ["Mo", 2.216, -0.009, 10.938], ["Mo", 2.232, 19.259, 10.949], ["Mo", 0.028, 17.656, 10.948], ["Al", 1.458, 2.055, 17.825], ["Al", -0.763, 9.161, 17.832], ["Al", 1.158, 16.043, 17.827], ["Al", -0.619, 6.392, 17.604], ["Al", 1.192, 13.328, 17.754], ["Al", -0.952, 20.181, 17.76], ["Al", 1.594, 4.83, 17.604], ["Al", -0.965, 11.902, 17.76], ["Al", 1.201, 18.756, 17.756], ["Os", 3.767, 3.49, 17.615], ["Os", 1.305, 10.64, 17.644], ["Os", -1.006, 17.465, 17.697], ["Os", 1.551, 7.73, 17.62], ["Os", -1.01, 14.621, 17.698], ["Os", 3.53, 0.576, 17.645], ["Al", 3.611, 2.121, 19.943], ["Al", 1.395, 9.096, 19.947], ["Al", -0.95, 16.043, 19.998], ["Al", 1.451, 6.349, 19.854], ["Al", -0.924, 13.315, 19.955], ["Al", 1.323, 20.243, 19.943], ["Al", 3.663, 4.868, 19.854], ["Al", 1.32, 11.844, 19.943], ["Al", -0.921, 18.77, 19.954], ["Os", 1.451, 3.64, 19.869], ["Os", -0.873, 10.607, 19.924], ["Os", 1.268, 17.534, 19.946], ["Os", -0.762, 7.577, 19.871], ["Os", 1.266, 14.551, 19.945], ["Os", 1.343, 0.61, 19.923], ["Al", 1.372, 2.141, 22.116], ["Al", -0.841, 9.075, 22.118], ["Al", 1.315, 16.043, 22.151], ["Al", 3.607, 6.343, 22.108], ["Al", 1.325, 13.303, 22.147], ["Al", -0.873, 20.267, 22.146], ["Al", 1.395, 4.873, 22.108], ["Al", -0.874, 11.819, 22.147], ["Al", 1.326, 18.782, 22.147], ["Os", 3.607, 3.636, 22.106], ["Os", 1.346, 10.575, 22.13], ["Os", -0.895, 17.535, 22.146], ["Os", 1.394, 7.58, 22.107], ["Os", -0.896, 14.551, 22.146], ["Os", 3.56, 0.642, 22.13]]}, "run_times": ["r²SCAN relaxation of a bulk crystal, in our DFT code, 2 runs (1 to 5 atoms): 4 to 52 s each on 8 vCPUs (AMD EPYC).", "r²SCAN relaxation of the bulk crystals on their common plane lattice, in our DFT code (5 atoms): 54 s on 16 vCPUs (Intel Xeon).", "search for the stack's forms with the learned potentials PET-MAD-XS and PET-MAD, 2 runs (140 atoms): 676 to 692 s each on 16 vCPUs (AMD EPYC).", "r²SCAN relaxation of the stack, in our DFT code, 4 runs (140 to 141 atoms): 403 to 777 s each on 32 vCPUs (AMD EPYC, AMD EPYC 9755, Intel Xeon).", "r²SCAN single point of a strained bulk crystal, in our DFT code (1 atoms): 67 s on 16 vCPUs (Intel Xeon).", "r²SCAN single point, in our DFT code (140 atoms): 2,417 s on 32 vCPUs (AMD EPYC).", "r²SCAN relaxation of one of the parted halves, in our DFT code, 2 runs (65 to 75 atoms): 192 to 289 s each on 16 vCPUs (Intel Xeon).", "r²SCAN single point, in our DFT code, 2 runs (65 to 75 atoms): 4,884 to 8,360 s each on 16 vCPUs (Intel Xeon).", "PBEsol relaxation of a bulk crystal, in our DFT code (1 atoms): 7 s on 8 vCPUs (AMD EPYC).", "PBEsol relaxation of a bulk crystal, in our DFT code (5 atoms): 36 s on 16 vCPUs (AMD EPYC).", "PBEsol single point, in our DFT code, 2 runs (65 to 75 atoms): 795 to 1,366 s each on 16 vCPUs (Intel Xeon).", "RPBE relaxation of a bulk crystal, in our DFT code (1 atoms): 6 s on 8 vCPUs (AMD EPYC).", "RPBE relaxation of a bulk crystal, in our DFT code (5 atoms): 19 s on 16 vCPUs (AMD EPYC).", "RPBE single point, in our DFT code, 2 runs (65 to 75 atoms): 624 to 1,859 s each on 16 vCPUs (AMD EPYC, Intel Xeon).", "PBEsol single point, in our DFT code (140 atoms): 58 s on one H100.", "RPBE single point, in our DFT code (140 atoms): 63 s on one H100.", "r²SCAN transmission in our DFT code (280 atoms): 267 s on one H100.", "PBEsol transmission in our DFT code (280 atoms): 175 s on one H100.", "LAK transmission in our DFT code (280 atoms): 273 s on one H100.", "PBEsol+SOC transmission in our DFT code (280 atoms): 1,116 s on one H100."]}